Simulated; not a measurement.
{"formula": "ZrMnAs", "space_group": "Pnma", "property": "Bader charges", "method": {"name": "r²SCAN, with Bader's analysis of the density", "program": "our DFT code", "known_error": "In our tests on over 100 crystals, our DFT code's and VASP's mean charges of an element differed by 0.01 e in the median, and by about 0.3 e at most, in perchlorates, where our DFT code's match a calculation with all the electrons."}, "notes": ["A Bader charge is not an oxidation state: in a salt it's usually smaller, and in an alloy it also counts how the atoms share the space.", "Our own script averages the atoms' charges, and gives any maximum of the density on a bond between two like atoms of a non-metal or metalloid to those atoms.", "Electrons between the atoms, as in an electride, count as an atom's unless the density has a maximum there.", "The remaining notes are on the crystal's structure and ground state.", "r²SCAN can give a metal moments that are too large, or that the real one lacks, and can choose the wrong order.", "r²SCAN's large moments on Mn made several metals' volumes over 5% too large in our tests."], "structure": {"cell": {"a": 6.675, "b": 3.776, "c": 7.886}, "sites": [["Zr", "4c", 0.0358, 0.25, 0.171], ["Mn", "4c", 0.1368, 0.25, 0.5595], ["As", "4c", 0.2621, 0.25, 0.8672]], "relaxed_in": "r²SCAN", "starting_structure": "a calculated one, made by putting other elements into a structure from the Materials Project or the Crystallography Open Database and relaxing it with the learned potential PET-OMat"}, "values": {"mean_charges_e": {"Zr": 1.38, "Mn": 0.24, "As": -1.62}, "mean_basin_volumes_Å3": {"Zr": 14.9, "Mn": 13.5, "As": 21.3}}, "ground_state": {"method": "r²SCAN", "program": "our DFT code", "energy_above_hull_meV_per_atom": 21, "magnetic_order": "antiferromagnetic"}, "notes_on_the_results": {"notes": ["The remaining notes are on the crystal's structure and ground state.", "Against the structure on which the magnetic orders were first compared, the lowest one's relaxation shifts atoms by up to 0.05 Å."]}, "run_times": {"this_property": ["Our DFT code, r²SCAN single point with Bader charges (12 atoms, 480 k-points, spin-polarised): 72 s on 16 vCPUs (AMD EPYC)."]}}